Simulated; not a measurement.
{"material": "amorphous As₁₉Te₈₁", "family": "selector and phase-change alloys", "design": {"base": "Te", "second": "As", "second_percent": 19, "third": null, "third_percent": 0, "fourth": null, "fourth_percent": 0}, "nominal_atomic_percent": {"As": 19.0, "Te": 81.0}, "method": "One cell of this glass. A learned potential (a NEP) made a melt of about 100 atoms at 1400 K. The DFT code then cooled it on r²SCAN+rVV10's own forces, from 1200 to 300 K at 14 K/ps under 0.3 GPa, at Γ, with large-core PAW datasets, a cutoff of 300 eV, a smearing of 0.15 eV, steps of 12 fs and a loose convergence of the electrons. It then relaxed the atoms and the volume at 0 K, with its usual datasets. One cell's values scatter about the glass's. The load was chosen to bring six trial glasses near their measured densities when a learned potential cooled them. So fast a quench leaves more disorder than a real glass has, and the composition may really crystallise or unmix. The DFT code calculated the cells in r²SCAN+rVV10 at Γ, without spin. A cell counts as relaxed if no force is over 0.15 eV/Å. A learned potential proposes how the ions follow a strain or a field, and directions in which it slides are pinned. That can leave one cell's modulus a fifth too high. The moduli are Voigt's averages, an upper bound. Neighbours are counted within 0.4 Å of the sum of their covalent radii but not across four-membered rings, and their means are over the atoms. The mean bond length averages each kind of bond's median. The formation energy is from the elements' crystals, in the same build and at the same cutoff but on their own k-meshes, with no correction. The electrons' responses are plain r²SCAN's. ε∞ and the Born charges are by perturbation theory, on a shifted 2×2×2 mesh. The spectrum is the DFT code's, of independent electrons on a 2×2×2 mesh, with the empty bands raised by HSE06's shift. Tauc's line is fitted where α is 100,000 to 400,000 per cm. The index is at 1550 nm, from that spectrum alone. The index leaves out the defects' absorption, below the Tauc gap or under 0.25 eV in r²SCAN. A nearly gapless cell's index can be a fifth from the others'. In plain r²SCAN this cell's gap is 0.66 eV at Γ, but 0.53 eV on the spectrum's mesh, so a gap at Γ overstates its band gap.", "check_against_measurements": "None of these values has been checked against measurements.", "atoms_in_the_cell": {"As": 20, "Te": 83}, "density_g_per_cm3": 5.515, "youngs_modulus_gpa": null, "mean_coordination": 2.291, "mean_bond_length_angstrom": 2.733, "formation_energy_ev_per_atom": 0.119, "static_dielectric_constant": 28.683, "refractive_index": 4.657, "tauc_gap_ev": null, "bulk_modulus_gpa": null, "shear_modulus_gpa": null, "electronic_dielectric_constant": 17.615, "hse06_gap_between_levels_at_gamma_ev": 0.994, "failures": [], "structure_relaxed_by_dft": {"cubic_cell_side_angstrom": 15.383, "positions_angstrom": {"As": [[4.227, 9.398, 6.786], [8.825, 5.214, 0.226], [9.697, 7.676, 2.3], [0.16, 6.317, 6.862], [3.163, 8.353, 8.755], [7.14, 2.808, 6.265], [11.746, 13.448, 10.085], [5.685, 10.671, 15.335], [5.208, 14.568, 0.86], [10.336, 13.669, 13.775], [14.632, 2.806, 9.79], [12.647, 2.124, 12.794], [13.155, 6.114, 7.563], [8.542, 10.918, 1.306], [10.329, 2.949, 5.076], [8.77, 1.051, 5.541], [10.744, 5.837, 3.577], [9.221, 3.932, 3.069], [5.294, 12.644, 6.91], [3.209, 14.534, 10.061]], "Te": [[13.923, 13.253, 4.129], [1.231, 8.563, 12.36], [9.683, 7.093, 10.412], [4.745, 1.697, 6.78], [10.431, 1.633, 8.367], [3.085, 10.478, 10.359], [0.017, 0.237, 4.236], [11.964, 13.801, 6.002], [1.938, 13.315, 6.868], [13.663, 13.579, 8.226], [13.098, 9.803, 2.443], [12.269, 1.852, 3.608], [0.675, 3.759, 6.376], [5.129, 0.786, 13.285], [12.287, 9.562, 11.726], [12.444, 8.67, 7.499], [7.897, 0.615, 3.037], [3.829, 1.534, 10.95], [13.05, 4.414, 11.362], [2.738, 5.011, 10.395], [4.117, 12.703, 14.761], [15.33, 2.537, 0.209], [1.14, 12.046, 2.051], [13.998, 4.03, 3.705], [7.255, 3.151, 0.059], [4.618, 7.181, 5.395], [9.801, 7.858, 7.755], [0.571, 11.642, 9.666], [10.359, 14.749, 2.71], [10.63, 11.184, 9.371], [15.033, 6.516, 13.554], [1.533, 13.549, 11.816], [10.505, 4.446, 10.033], [15.004, 6.346, 9.432], [2.538, 14.475, 4.39], [1.365, 1.991, 13.172], [9.681, 14.341, 8.783], [9.595, 9.195, 14.879], [2.559, 4.574, 13.148], [7.878, 6.386, 13.445], [7.322, 5.169, 4.447], [7.251, 14.84, 12.073], [13.541, 0.632, 10.839], [10.031, 2.065, 12.602], [3.886, 8.725, 0.29], [13.677, 11.85, 12.604], [4.155, 2.478, 3.06], [5.541, 5.181, 9.943], [12.594, 5.613, 1.659], [11.244, 4.097, 15.066], [10.171, 9.122, 4.393], [5.747, 7.935, 9.509], [1.697, 5.77, 1.263], [14.24, 7.774, 4.093], [1.824, 0.47, 8.239], [0.877, 13.762, 15.222], [15.207, 10.012, 0.712], [1.472, 7.62, 3.439], [6.47, 10.277, 12.749], [7.104, 7.179, 2.375], [7.682, 12.056, 5.807], [9.519, 10.374, 12.288], [4.528, 10.842, 3.1], [12.295, 12.331, 14.946], [5.674, 12.591, 11.413], [10.22, 11.85, 3.215], [8.222, 13.031, 15.239], [3.706, 7.667, 13.143], [3.488, 5.021, 6.686], [6.018, 14.932, 7.972], [10.394, 0.62, 14.995], [5.943, 13.333, 3.142], [7.893, 2.833, 8.805], [0.312, 9.504, 7.645], [1.99, 10.388, 5.628], [13.529, 2.665, 7.458], [6.944, 9.677, 4.194], [4.233, 4.693, 1.406], [12.781, 8.067, 14.151], [7.022, 11.68, 8.643], [6.556, 3.966, 12.81], [2.987, 0.58, 1.366], [14.038, 0.073, 0.037]]}}, "notes_on_the_results": {"why_null": "Values of tauc_gap_ev that aren't known to be sound are left out. Values of youngs_modulus_gpa, bulk_modulus_gpa and shear_modulus_gpa that aren't known to be sound are left out."}, "run_times": ["melt and quench on a learned NEP in LAMMPS, and an anneal on PET-MAD-S 1.6, of which only 4 hot melts are used here, 6 runs (97 to 104 atoms): 726 to 1,762 s each on 4 vCPUs (AMD EPYC, Intel Xeon).", "r²SCAN+rVV10 dynamics in the DFT code, for one of a quench's four stages, 16 runs (97 to 104 atoms): 138 to 230 s each on one H100.", "r²SCAN+rVV10 relaxation, 4 runs (97 to 104 atoms): 173 to 917 s each on 8 vCPUs (AMD EPYC, Intel Xeon).", "r²SCAN optical spectrum and HSE06 levels in the DFT code, 4 runs (97 to 104 atoms): 122 to 482 s each on 16 vCPUs (AMD EPYC, Intel Xeon).", "elastic constants in the DFT code, with no result: 133 s on 16 vCPUs (AMD EPYC).", "r²SCAN response to a field in the DFT code, 2 runs (103 to 104 atoms): 30 to 55 s each on one H100.", "r²SCAN+rVV10 force constants in the DFT code, along moves proposed by the learned potential PET-MAD-S 1.6, 2 runs (103 to 104 atoms): 381 to 407 s each on 16 vCPUs (Intel Xeon).", "r²SCAN+rVV10 elastic constants in the DFT code, with the ions' moves proposed by the learned potential PET-MAD-S 1.6, 3 runs (97 to 103 atoms): 308 to 533 s each on 16 vCPUs (AMD EPYC, Intel Xeon)."]}